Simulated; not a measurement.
{"formula": "BiAlTeCl4", "space_group": "I-4", "property": "dielectric response", "method": {"name": "r²SCAN perturbation theory for the field, and r²SCAN+rVV10 finite displacements for the vibrations, at 0 K", "program": "dft", "known_error": "In our tests of r²SCAN on salts of Pb or Bi, without spin–orbit coupling, the static permittivity was typically 17% from the measured one and up to 68% (12 crystals), and no electronic permittivity under 10 was compared with a measurement."}, "notes": ["The indices and the reflectance, at normal incidence, hold well below the gap and above the vibrations, and the polarisability is by Clausius and Mossotti's relation. A single permittivity is a mean over directions, and the single index and the reflectance follow from the mean electronic permittivity. The principal indices are listed lowest first, and the birefringence is their spread.", "Tensors have x along a and y in the plane of a and b, and a Born tensor is that of the atom at its site's listed position, with a row for each direction of the field. An element's sites are numbered in the structure's order.", "The listed frequencies are harmonic, at Γ and transverse, with each degenerate set given once. Stability away from Γ wasn't calculated.", "The static permittivity is for a cell that keeps its shape, so it leaves out any part from a piezoelectric strain.", "The remaining notes are on the crystal's structure and ground state.", "Without spin–orbit coupling, the gap in r²SCAN+rVV10 of a compound of Pb, Bi or Po can be far wider than the real one, as it is in PbTe and Bi₂Te₃.", "With spin–orbit coupling a gap in r²SCAN+rVV10 is usually too narrow, so it needn't be nearer the real one than the gap without."], "caution": "Some of these results are doubtful; see the notes after them.", "values": {"static_permittivity": 9.1, "electronic_permittivity": 3.95, "ionic_permittivity": 5.15, "refractive_index": 1.99, "principal_refractive_indices": [1.976, 1.993, 1.993], "birefringence": 0.017, "reflectance_below_the_gap": 0.109, "electronic_polarisability_Å3_per_formula_unit": 25.3, "static_permittivity_tensor": [[9.22, 0, 0], [0, 9.22, 0], [0, 0, 8.85]], "electronic_permittivity_tensor": [[3.97, 0, 0], [0, 3.97, 0], [0, 0, 3.91]], "born_charges_e": [{"site": "Bi", "mean": 2.75, "tensor": [[2.39, 0.22, 0.12], [0.2, 2.95, 0.93], [-0.07, 0.81, 2.9]]}, {"site": "Al", "mean": 2.89, "tensor": [[3.44, 0.16, -0.04], [0.17, 2.68, 0.26], [0.27, 0.87, 2.54]]}, {"site": "Te", "mean": -0.56, "tensor": [[-0.68, 0.14, -0.21], [0.15, -0.38, -0.32], [-0.3, -0.35, -0.62]]}, {"site": "Cl1", "mean": -1.34, "tensor": [[-0.58, -0.31, -0.22], [-0.15, -1.38, -0.79], [-0.12, -0.79, -2.06]]}, {"site": "Cl2", "mean": -1.16, "tensor": [[-2.04, 0.58, -0.27], [0.41, -0.78, 0.11], [-0.25, 0.15, -0.65]]}, {"site": "Cl3", "mean": -1.28, "tensor": [[-1.23, 0.72, 0.12], [0.98, -1.67, -0.2], [-0.19, 0.17, -0.96]]}, {"site": "Cl4", "mean": -1.29, "tensor": [[-2.0, -0.32, -0.76], [-0.57, -0.71, -0.08], [-0.41, 0.06, -1.15]]}], "infrared_active_frequencies_cm-1": [28, 30, 42, 50, 50, 53, 55, 60, 62, 65, 69, 74, 76, 89, 94, 100, 121, 123, 124, 132, 134, 138, 144, 144, 150, 153, 164, 166, 173, 174, 193, 194, 344, 346, 451, 452, 473, 474, 511, 519], "permittivity_that_each_adds": [0.22, 0.41, 0.54, 0.01, 0.76, 0.13, 0.06, 0.08, 0.15, 0.11, 0.33, 0.62, 0.13, 0.0, 0.01, 0.01, 0.11, 0.21, 0.24, 0.03, 0.01, 0.17, 0.01, 0.0, 0.0, 0.01, 0.07, 0.01, 0.01, 0.06, 0.12, 0.0, 0.01, 0.0, 0.18, 0.0, 0.11, 0.03, 0.15, 0.01], "other_optical_frequencies_cm-1": [28, 43, 48, 53, 59, 74, 84, 89, 100, 120, 131, 134, 149, 153, 169, 181, 198, 346, 465, 474, 512], "highest_polar_longitudinal_frequency_cm-1": 529}, "structure": {"cell": {"a": 12.208, "c": 11.465}, "sites": [["Bi", "8g", 0.0581, 0.1652, 0.1242], ["Al", "8g", 0.0728, 0.2997, 0.4576], ["Te", "8g", 0.0556, 0.1585, 0.8612], ["Cl", "8g", 0.0487, 0.1366, 0.3877], ["Cl", "8g", 0.0781, 0.6326, 0.5142], ["Cl", "8g", 0.112, 0.6477, 0.1848], ["Cl", "8g", 0.1845, 0.2947, 0.6028]], "relaxed_in": "r²SCAN+rVV10", "starting_structure": "a measured one from the Crystallography Open Database"}, "ground_state": {"method": "r²SCAN+rVV10", "program": "dft", "energy_above_hull_meV_per_atom": 10, "magnetic_order": "none"}, "notes_on_the_results": {"notes": ["Of the 5.15 that the ions add to the mean permittivity, 0.76 comes from the vibration at 50 cm⁻¹ (kinetic energy 71% Cl and 17% Bi), 0.62 from that at 74 cm⁻¹ (78% Cl, 10% Al and 10% Bi) and 0.54 from that at 42 cm⁻¹ (64% Cl, 23% Bi and 10% Te). The lowest vibration that adds 0.1 or more is at 28 cm⁻¹ (46% Bi, 26% Te and 26% Cl), and adds 0.22. The polar vibrations' mean frequency, weighted by what each adds and taken over inverse squares, is 54 cm⁻¹.", "The lowest optical vibration's kinetic energy is 49% Bi, 27% Cl and 23% Te, and the highest one's 68% Al and 32% Cl.", "Spin–orbit coupling more than halves the gap in r²SCAN+rVV10, so these values, which leave it out, may be far off."]}, "run_times": {"this_property": ["r²SCAN+rVV10 finite-difference Γ-point phonons with their ground state (28 atoms, 3×3×3 k-mesh): 7.5 min on 16 vCPUs (AMD EPYC).", "r²SCAN DFPT permittivity and Born charges with their ground state (28 atoms, 3×3×3 k-mesh, further k-points of its own for the field's response): 4 s on one H100 GPU.", "Together these used 2.0 vCPU-hours and 4 s of an H100."]}}